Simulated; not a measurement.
{"conductor": "CoSi2 (fluorite)", "space_group": "Fm-3m (225)", "shape": "a free-standing wire along [100]", "atoms_in_the_bare_cut's_repeat": "Co4Si8", "nominal_diameter_nm_at_r²SCAN's_lattice": 0.6, "series": ["The wires of CoSi2 (fluorite) along [100]"], "about": "The ballistic conductance counts the channels that are open along the current, with the atoms at rest. It's the most that this perfect periodic structure could pass, with ideal contacts, and isn't a resistivity: a real line conducts far less once it's longer than a mean free path, and roughness can scatter its surface's states most.", "method": "Plane-wave PAW DFT in VASP, in r²SCAN, PBEsol and RPBE, at 450 eV, with the datasets Si and Co, about 11 Å of vacuum and no dipole correction. The structure is r²SCAN's, and in PBEsol and RPBE it's scaled evenly to that method's own bulk volume, without being relaxed again. The self-consistent run, which gives the work function, has a Gaussian smearing of 0.06 eV, and k-points that span 60 Å or more. In its fixed potential we took the bands and their slopes at 48 k-points in r²SCAN, on a mesh that is 4 times as fine near the Fermi level. Our own script then continued each level linearly across its cell of that mesh, found the chemical potential at 300 K, and averaged the number of open channels over the electrons' energies. The bulk's values are calculated likewise, along the same direction. The nominal diameter and cross-section are those of a cylinder that holds the conductor's atoms at the bulk's mean volume for an atom. The excess energy is at 0 K, over as much of the bulk crystal as its atoms make. 1 fΩ m² is 10⁻¹⁵ Ω m², and one quantum is 77.5 µS.", "structure_found_by": "Of the round cuts of about this diameter through the crystal, we took the one that breaks the fewest bonds for its girth and keeps near the formula, by a count of bonds and not by DFT. It keeps r²SCAN's bulk lattice along its axis, in the shortest repeat. PBEsol relaxed all its atoms, both as cut and from a shaken start with no symmetry. The shaken one ended no lower, to within 5 meV, so r²SCAN then relaxed the other. Longer repeats and other packings weren't searched, so it needn't be the lowest form, and a real wire might reconstruct or break up. r²SCAN's relaxation has 0.1 eV of smearing, and k-points that span 40 Å or more. With those it also tried a start with parallel moments and one with mixed signs. The cell is 0.183 eV lower with moments, so it was relaxed again with them. r²SCAN's final run at that structure had a largest moment of 1.08 μB and a conductance along [100] of 0.0287 per fΩ m². Another start ended in a different state, 0.9 meV higher, with a largest moment of 1.12 μB. We then relaxed the wire once more from that start, with k-points that span 150 Å and the final run's smearing, and with each stage taking the last one's density. On those k-points it ended 7 meV below the earlier structure, which wasn't relaxed again, and on the final run's it lay 7 meV below the first state. The results are all at this last structure, where the other methods start from its moments, and take a start from larger ones only if it ends over 3 meV lower. Another magnetic order may be lower still.", "tests": "Our sums gave free electrons' exact conductance within 1% in one, two and three dimensions, but they can miscount at a node or a small gap, usually upwards, unless the mesh there is very fine. Several metals' bulk conductances are within about 1% of those that a second code, our DFT code, gave by another method, and CoSi's and CuAl2's within 3%. A finer mesh moved most tested bulks' by at most about 1%. In six wires, of Cu, Ru, Mo, NiAl, CoSi and NbAs, a cutoff of 600 eV, 5 Å more vacuum or denser k-points in the self-consistent run moved r²SCAN's conductance by at most 1.3%, its excess energy by 0.2% and its work function by 0.09 eV (2%). Two other settings matter more. ", "lab_check": "The conductance hasn't been checked against measurements. The work functions missed our check, on 24 clean faces of ten elements, in films of 1.5 nm or more, against Derry, Kern and Worth's recommended values (as arXiv:1902.07811 quotes them). On average r²SCAN's were 0.28 eV (5.9%) off, PBEsol's 0.20 eV (4.2%) and RPBE's 0.41 eV (8.7%), mostly too low, where our mark was 5%. Their changes between faces were 38 to 43% off, against a mark of 35%, though about 89% had the right sign.", "doubts": ["Some of these results are doubtful; see the notes after them."], "results": {"r²SCAN": {"ballistic_conductance_along": {"[100]": {"in_quanta_of_2e2_over_h": 0.0335, "per_area_of_the_cross_section_per_fOhm_m2": 0.0092, "the_bulk's_per_fOhm_m2": 0.793, "over_the_bulk's": 0.0116, "quanta_with_the_chemical_potential_shifted_by_eV": {"-0.2": 1.1, "-0.1": 0.441, "+0.1": 0.327, "+0.2": 0.935}, "conductivity_over_the_bulk's_if_all_states_had_one_lifetime": 0.0017}}, "gap_eV": 0.19, "density_of_states_at_the_chemical_potential_per_eV_and_atom_of_the_conductor": 0.0345, "the_bulk's_density_of_states": 0.32, "work_function_eV": 4.35, "excess_energy_eV_per_atom": 1.12, "excess_energy_per_nominal_surface_J_m2": 2.15, "moments_in_the_atoms'_spheres_muB": {"least": -0.45, "most": 1.17, "sum": 1.75}}, "PBEsol": {"lengths_scaled_by": 0.9999, "ballistic_conductance_along": {"[100]": {"in_quanta_of_2e2_over_h": 1.34, "per_area_of_the_cross_section_per_fOhm_m2": 0.367, "the_bulk's_per_fOhm_m2": 0.806, "over_the_bulk's": 0.455, "quanta_with_the_chemical_potential_shifted_by_eV": {"-0.2": 1.89, "-0.1": 1.75, "+0.1": 0.901, "+0.2": 0.793}, "percent_in_the_up_spin": 43, "conductivity_over_the_bulk's_if_all_states_had_one_lifetime": 0.108}}, "density_of_states_at_the_chemical_potential_per_eV_and_atom_of_the_conductor": 0.61, "the_bulk's_density_of_states": 0.337, "work_function_eV": 4.42, "excess_energy_eV_per_atom": 1.174, "excess_energy_per_nominal_surface_J_m2": 2.26, "moments_in_the_atoms'_spheres_muB": {"least": -0.01, "most": 0.69, "sum": 1.07}}, "RPBE": {"lengths_scaled_by": 1.0134, "ballistic_conductance_along": {"[100]": {"in_quanta_of_2e2_over_h": 1.19, "per_area_of_the_cross_section_per_fOhm_m2": 0.317, "the_bulk's_per_fOhm_m2": 0.787, "over_the_bulk's": 0.403, "quanta_with_the_chemical_potential_shifted_by_eV": {"-0.2": 1.69, "-0.1": 1.74, "+0.1": 0.81, "+0.2": 0.943}, "percent_in_the_up_spin": 42, "conductivity_over_the_bulk's_if_all_states_had_one_lifetime": 0.11}}, "density_of_states_at_the_chemical_potential_per_eV_and_atom_of_the_conductor": 0.492, "the_bulk's_density_of_states": 0.354, "work_function_eV": 4.28, "excess_energy_eV_per_atom": 0.914, "excess_energy_per_nominal_surface_J_m2": 1.71, "moments_in_the_atoms'_spheres_muB": {"least": -0.01, "most": 0.8, "sum": 1.23}}}, "agreement_on_the_conductance_per_area": {"[100]": {"range_across_methods_as_percent_of_their_mean": 155, "it_is": "below the bulk's in every method"}}, "inside_the_wire": {"about": "In r²SCAN.", "a_bond_joins_atoms_of_the_ideal_cut_within_A": 2.76, "percent_of_the_bulk's_bonds_lost": 36, "mean_change_in_a_bond's_length_percent": -0.3, "widest_distance_across_between_nuclei_A": 5.0, "percent_of_atoms_that_lost_a_bond": 92}, "structure_in_r²SCAN": {"repeat_A": [[5.3132, 0.0, 0.0]], "currents'_directions": {"[100]": [1.0, 0.0, 0.0]}, "atoms_A": [["Co", 0.185, 4.407, 7.386], ["Si", 1.359, 6.127, 6.457], ["Si", 3.73, 5.667, 6.921], ["Si", 3.745, 3.937, 8.719], ["Si", 1.332, 3.471, 9.117], ["Si", 4.282, 3.884, 5.196], ["Si", 1.312, 3.92, 5.271], ["Si", 1.3, 2.276, 6.906], ["Si", 4.266, 2.26, 6.868], ["Co", 2.137, 5.502, 8.494], ["Co", 2.802, 5.501, 4.902], ["Co", 2.773, 1.949, 8.46]], "their_moments_muB": [0.22, -0.03, -0.01, 0.02, 0.0, 0.01, 0.01, 0.0, 0.0, 1.17, 0.81, -0.45]}, "notes_on_the_results": {"doubts": ["An atom moved by 0.7 Å from the ideal cut, so this has partly rebuilt itself, and may no longer have the named faces or the crystal's packing.", "It has moments in r²SCAN, unlike the bulk in these runs. r²SCAN tends to overestimate a metal's moments, so they may be too large or spurious.", "In r²SCAN two starts ended in different states of the spins, and this is the lowest that we found.", "In r²SCAN it has a gap, so only thermal carriers conduct, and their number is very unsure, as these functionals usually underestimate gaps. The work function is then counted from within that gap."]}, "run_times": ["r²SCAN relaxation of a bulk crystal, in VASP, 2 runs (3 atoms): 20 to 49 s each on 16 vCPUs (AMD EPYC).", "r²SCAN bands of a bulk crystal, in VASP (3 atoms): 301 s on 32 vCPUs (AMD EPYC).", "PBEsol relaxation of a bulk crystal, in VASP, 2 runs (3 atoms): 12 to 26 s each on 16 vCPUs (AMD EPYC).", "PBEsol bands of a bulk crystal, in VASP (3 atoms): 138 s on 32 vCPUs (AMD EPYC).", "RPBE relaxation of a bulk crystal, in VASP, 2 runs (3 atoms): 9 to 20 s each on 16 vCPUs (AMD EPYC).", "RPBE bands of a bulk crystal, in VASP (3 atoms): 169 s on 32 vCPUs (AMD EPYC).", "PBEsol relaxation of a wire, in VASP, 2 runs (12 atoms): 72 to 236 s each on 32 vCPUs (AMD EPYC).", "PBEsol relaxation of a wire, in VASP, which ended unfinished (12 atoms): 455 s on 32 vCPUs (AMD EPYC).", "r²SCAN relaxation of a wire, in VASP, 2 runs (12 atoms): 121 to 125 s each on 32 vCPUs (AMD EPYC).", "r²SCAN single point of a wire, in VASP, 7 runs (12 atoms): 96 to 364 s each on 32 vCPUs (AMD EPYC, Intel Xeon).", "r²SCAN relaxation of a wire, in VASP, which ended unfinished (12 atoms): 274 s on 32 vCPUs (AMD EPYC).", "r²SCAN bands of a wire, in VASP (12 atoms): 1,014 s on 32 vCPUs (Intel Xeon).", "r²SCAN single point of a bulk crystal, in VASP (3 atoms): 101 s on 16 vCPUs (AMD EPYC).", "PBEsol bands of a wire, in VASP, 2 runs (12 atoms): 401 to 597 s each on 32 vCPUs (AMD EPYC, Intel Xeon).", "PBEsol single point of a wire, in VASP, 2 runs (12 atoms): 60 to 86 s each on 32 vCPUs (AMD EPYC).", "PBEsol single point of a bulk crystal, in VASP (3 atoms): 36 s on 16 vCPUs (Intel Xeon).", "RPBE bands of a wire, in VASP, 2 runs (12 atoms): 402 to 426 s each on 32 vCPUs (AMD EPYC, Intel Xeon).", "RPBE single point of a wire, in VASP, 2 runs (12 atoms): 62 to 92 s each on 32 vCPUs (Intel Xeon).", "RPBE single point of a bulk crystal, in VASP (3 atoms): 31 s on 16 vCPUs (AMD EPYC).", "r²SCAN relaxation and then bands of a wire, in VASP (12 atoms): 2,637 s on 32 vCPUs (AMD EPYC)."]}